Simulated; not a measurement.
{"conductor": "Al3Sc (L12)", "grain_boundary": "asymmetric 44.4° boundary (1 -11 5)/(-1 -1 1) (Σ21)", "series": ["Asymmetric high-angle grain boundaries in Al3Sc (L12)", "The asymmetric 44.4° boundary (1 -11 5)/(-1 -1 1) (Σ21) in cubic conductors"], "method_of_the_energies": "Plane-wave PAW DFT in our DFT code, at 0 K, without vibrations or spin–orbit coupling. The periodic cell has 376 atoms, and two boundaries about 16 Å apart, which an inversion makes alike. r²SCAN relaxed its atoms (to 0.015 eV/Å, on a coarser mesh, and without the program's test for saddles) and its third vector. The energies are single points on a mesh of 10 k-points in the whole zone, in a single layer along the normal, with a Gaussian smearing of 0.15 eV extrapolated to none, and with the search for lower electronic states on. Those in PBEsol and RPBE are on r²SCAN's structures, scaled evenly to each method's own bulk volume. The plane waves fade out smoothly around 450 eV in r²SCAN, 450 eV in PBEsol and 450 eV in RPBE. The boundary's energy is the excess over the perfect crystal, on the same k-points in the plane, so that much of their error cancels.", "method_of_the_resistance": "Landauer transmission at zero bias between two semi-infinite perfect crystals, from plane-wave PAW DFT in our DFT code, in r²SCAN, PBEsol and LAK (the meta-GGA of Lebeda, Aschebrock and Kümmel), all on one structure. The junction's potential comes from a slab of 532 atoms, with about 15 Å or more of each crystal, k-points that span 38 Å or more, a Gaussian smearing of 0.1 eV and no search for lower electronic states. Each crystal's potential comes from a bulk run of its own. The plane waves fade out smoothly around 330 eV in r²SCAN, 300 eV in PBEsol and 570 eV in LAK. The conductance per area, G, is averaged over the electrons' energies at 300 K, with the atoms at rest, and is summed over 32 inequivalent k-points in r²SCAN, on a fixed mesh of 10×6. With G₁ and G₂ the perfect crystals' ballistic conductances, the specific resistance is 1/G − (1/G₁ + 1/G₂)/2, a formula that takes the arriving electrons' directions to be randomised. 1 fΩ m² is 10⁻¹⁵ Ω m². The junction is one boundary of the periodic cell, cut midway to the next on each side, and not relaxed again. The program's second, refined self-consistent run was left out.", "structure_found_by": "Learned potentials only proposed the structures. 4 independent searches, and one more from their best, made 12,622 trials on the learned NEP89 and PET-MAD-XS, many with annealing, that varied the grains' slide and the boundary's number of atoms, and exchanged unlike atoms, at the crystal's own composition. The learned PET-MAD ranked the best, and another learned potential annealed the lowest again. r²SCAN relaxed 19 candidates, and this is the lowest that ended soundly, as the relaxation's mesh ranked them. No larger repeat was tried, and the search kept the boundary to a layer about 10 Å thick.", "tests": "These tests began from our usual meshes, which have a single layer of k-points along the normal. We tested one randomly drawn high-angle boundary in each of nine conductors, in r²SCAN. Grains about 1.7 times as thick changed the energy by at most 3%. Outside MoSi2, they changed the resistance by 4% in Cu and by under 2% in the rest. In six, 18 Å of each crystal in place of 11, and a finer sum over k-points, each changed the resistance by under 1%. MoSi2's changed by 7% with a longer slab and by 2% with a finer sum. Searches twice as long, from other seeds, changed the energy by at most 1.9% for eight boundaries in elemental metals and eight in compounds, but two of their resistances by 5 and 9%. For one boundary each in CoAl, RhAl, IrAl, NiSi and NiSi2, 22 Å of each crystal in place of 15 changed the resistance by at most 0.4%, though a crystal's potential had strayed by up to 0.5 eV. On 15 ordered grain boundaries in 11 conductors, 25 Å of each crystal in the slab changed the resistance by at most 0.5%. As a second code, SIESTA with TBtrans repeated 21 of our smaller general boundaries and faults in PBEsol, on the same structures and by the same formula. Of those, 9 had guests, and all were drawn at random. Our DFT code's whole resistance differed from SIESTA's by a median 0.9%, and by at most 19%.", "lab_check": "We found no usable measurement of the resistance of a boundary or fault in such a compound. On elemental metals' clean boundaries this method missed its lab check, as in earlier studies, since real polycrystals resisted up to several times as much. These energies haven't been compared with measurements.", "geometry": {"chosen": "At random, from the boundaries with unlike planes on the two sides that fit a small periodic cell, are turned by over 15° and lie over 10° from a symmetric one, leaving out those near Σ3 to Σ11. It stands for a general boundary, but isn't a draw from a real film's.", "lower grain": {"plane": "(1 -11 5)", "along_x": "[-1 -1 -2]"}, "upper grain": {"plane": "(-1 -1 1)", "along_x": "[-1 -1 -2]"}, "disorientation_deg": 44.4, "that_smallest_equivalent_rotation's_axis_from_the_boundary's_normal_deg": 90, "sigma": 21, "largest_strain_of_either_grain_in_the_plane_percent": 0.0, "r²SCAN_lattice_constants_A": [4.087, 4.087, 4.087]}, "energy_J_m2": {"r²SCAN": 1.07, "PBEsol": 1.05, "RPBE": 0.89}, "resistance": {"r²SCAN": {"specific_resistance_fOhm_m2": 1.93, "conductance_per_fOhm_m2": 0.2685, "perfect_crystal's_ballistic_conductance_per_fOhm_m2": {"lower grain": 0.572, "upper grain": 0.543}, "percent_of_channels_reflected": {"lower grain": 53.0, "upper grain": 50.5}, "percent_that_must_reflect_for_want_of_a_channel_at_the_same_wavevector_of_this_cell": {"lower grain": 7.0, "upper grain": 2.0}, "change_in_the_resistance_on_every_other_k_point_percent": -2.0}, "PBEsol": {"specific_resistance_fOhm_m2": 1.91, "conductance_per_fOhm_m2": 0.2704, "perfect_crystal's_ballistic_conductance_per_fOhm_m2": {"lower grain": 0.575, "upper grain": 0.545}, "percent_of_channels_reflected": {"lower grain": 53.0, "upper grain": 50.4}, "percent_that_must_reflect_for_want_of_a_channel_at_the_same_wavevector_of_this_cell": {"lower grain": 7.0, "upper grain": 2.0}, "change_in_the_resistance_on_every_other_k_point_percent": -2.4}, "LAK": {"specific_resistance_fOhm_m2": 1.94, "conductance_per_fOhm_m2": 0.2672, "perfect_crystal's_ballistic_conductance_per_fOhm_m2": {"lower grain": 0.571, "upper grain": 0.543}, "percent_of_channels_reflected": {"lower grain": 53.2, "upper grain": 50.7}, "percent_that_must_reflect_for_want_of_a_channel_at_the_same_wavevector_of_this_cell": {"lower grain": 6.0, "upper grain": 2.0}, "change_in_the_resistance_on_every_other_k_point_percent": -2.2}}, "its_range_across_methods_as_percent_of_their_mean": 1.8, "resistivity_that_one_such_boundary_across_a_line_every_10_nm_would_add_uOhm_cm": {"r²SCAN": 19.3, "PBEsol": 19.1, "LAK": 19.4}, "resistance_over_that_of_a_wall_that_scatters_every_electron_at_random": {"r²SCAN": 1.1, "PBEsol": 1.1, "LAK": 1.1}, "copper_by_the_same_methods": {"of": "the same boundary", "specific_resistance_fOhm_m2": {"r²SCAN": 0.205, "PBEsol": 0.205, "LAK": 0.212}, "this_one's_over_that": {"r²SCAN": 9.4, "PBEsol": 9.3, "LAK": 9.2}}, "another_form_of_this_boundary": {"about": "In r²SCAN, the next form, as the relaxation's mesh ranked them.", "energy_J_m2": 1.08, "specific_resistance_fOhm_m2": 1.95}, "the_boundary": {"about": "In r²SCAN, against the perfect crystal with as many atoms. An atom is disturbed if its dozen or so nearest neighbours lie, as a root mean square, over 0.29 Å from their places on either side, where one of the wrong element counts as missing.", "repeat's_area_A2": 202.5, "excess_volume_A3_per_A2": 0.4, "disturbed_atoms_per_nm2": 31.1, "thickness_of_their_layer_A": 6.2, "change_in_pairs_within_3.49_A_per_nm2": {"Al–Al": -8.9, "Al–Sc": -8.4, "Sc–Sc": 2.0}, "shortest_distances_A": {"Al–Al": {"here": 2.47, "in_the_bulk": 2.89}, "Al–Sc": {"here": 2.68, "in_the_bulk": 2.89}, "Sc–Sc": {"here": 3.13, "in_the_bulk": 4.09}}, "roomiest_hole's_distance_to_its_atoms_A": {"here": 2.34, "in_the_bulk": 2.04}}, "structure": {"repeat_in_the_plane_A": [[10.0101, 0.0, 0.0], [5.0051, 20.2277, 0.0]], "lower_crystal": {"fills_the_heights_below_A": 0.0, "vectors_A": [[-10.0101, 0.0, 0.0], [5.005, -20.2277, 0.0], [-1.6683, 3.7153, 0.3371]], "atoms_A": [["Sc", 10.844, 18.37, -0.169], ["Al", 8.342, 17.338, -1.18], ["Al", 8.342, 19.402, 0.843], ["Al", 9.176, 20.021, -1.854]]}, "atoms_between_A": [["Sc", 4.175, 1.862, 0.131], ["Al", 9.174, 1.852, 0.143], ["Al", 11.679, 11.973, 0.197], ["Al", 6.667, 11.973, 0.203], ["Sc", 2.515, 5.574, 0.44], ["Al", 7.514, 5.58, 0.456], ["Al", 10.004, 15.685, 0.547], ["Al", 5.001, 15.682, 0.566], ["Sc", 10.854, 9.298, 0.82], ["Al", 5.839, 9.29, 0.847], ["Al", 8.344, 19.406, 0.854], ["Al", 13.34, 19.397, 0.862], ["Al", 1.672, 2.889, 1.123], ["Al", 6.67, 2.885, 1.146], ["Sc", 9.18, 12.999, 1.217], ["Al", 4.167, 13.004, 1.236], ["Al", 10.023, 6.606, 1.457], ["Al", 5.008, 6.613, 1.483], ["Sc", 7.507, 16.723, 1.559], ["Al", 12.501, 16.711, 1.585], ["Sc", 0.834, 0.203, 1.848], ["Al", 8.347, 10.324, 1.853], ["Al", 5.833, 0.201, 1.859], ["Al", 3.342, 10.321, 1.889], ["Sc", 9.177, 3.914, 2.132], ["Al", 4.167, 3.921, 2.153], ["Al", 6.673, 14.039, 2.262], ["Al", 11.684, 14.037, 2.274], ["Al", 2.518, 7.638, 2.498], ["Sc", 7.521, 7.643, 2.499], ["Al", 4.993, 17.753, 2.57], ["Al", 10.01, 17.749, 2.586], ["Al", 3.337, 1.247, 2.837], ["Al", 8.331, 1.224, 2.847], ["Al", 10.864, 11.352, 2.904], ["Sc", 5.839, 11.361, 2.912], ["Al", 1.684, 4.951, 3.129], ["Al", 6.669, 4.953, 3.152], ["Al", 9.202, 15.078, 3.247], ["Sc", 4.162, 15.082, 3.278], ["Al", 10.055, 8.667, 3.481], ["Al", 5.011, 8.668, 3.553], ["Al", 7.492, 18.784, 3.572], ["Sc", 12.496, 18.758, 3.586], ["Al", 0.817, 2.258, 3.825], ["Sc", 5.825, 2.265, 3.851], ["Al", 8.346, 12.381, 3.939], ["Al", 3.339, 12.396, 3.98], ["Al", 9.18, 5.956, 4.12], ["Sc", 4.167, 5.974, 4.182], ["Al", 6.66, 16.104, 4.282], ["Al", 11.677, 16.077, 4.435], ["Al", 4.977, 19.812, 4.557], ["Al", 7.517, 9.721, 4.565], ["Al", 10.0, 19.822, 4.581], ["Sc", 2.523, 9.693, 4.629], ["Al", 8.319, 3.289, 4.819], ["Al", 3.346, 3.313, 4.896], ["Sc", 10.848, 13.383, 4.959], ["Al", 5.795, 13.421, 4.991], ["Al", 11.702, 6.991, 5.165], ["Al", 6.667, 7.009, 5.193], ["Sc", 9.147, 17.168, 5.278], ["Al", 14.192, 17.141, 5.32], ["Sc", 2.474, 0.66, 5.503], ["Al", 7.484, 0.609, 5.551], ["Al", 10.036, 10.724, 5.61], ["Al", 5.036, 10.734, 5.621], ["Sc", 10.835, 4.312, 5.761], ["Al", 8.347, 14.479, 5.804], ["Al", 5.836, 4.363, 5.857], ["Sc", 9.237, 7.991, 6.04], ["Al", 13.295, 14.452, 6.107], ["Al", 4.194, 7.985, 6.23], ["Al", 6.633, 18.213, 6.279], ["Al", 11.629, 18.093, 6.43], ["Al", 9.97, 1.657, 6.517], ["Al", 4.941, 1.645, 6.594], ["Sc", 7.498, 11.77, 6.68], ["Al", 12.533, 11.791, 6.767], ["Al", 8.304, 5.32, 6.811], ["Al", 3.26, 5.418, 7.018], ["Sc", 5.874, 15.488, 7.064], ["Al", 6.748, 9.07, 7.209], ["Sc", 14.146, 19.242, 7.333], ["Al", 9.136, 19.312, 7.372], ["Al", 11.712, 8.903, 7.447], ["Sc", 7.46, 2.654, 7.513], ["Al", 2.419, 2.694, 7.688], ["Sc", 10.737, 15.398, 7.715], ["Al", 4.868, 12.762, 7.759], ["Al", 10.156, 12.536, 7.812], ["Al", 10.876, 6.321, 7.856], ["Al", 13.333, 16.529, 7.911], ["Sc", 5.869, 6.471, 7.998], ["Al", 8.216, 16.832, 8.02], ["Al", 6.522, -0.008, 8.089], ["Al", 9.273, 9.955, 8.11], ["Al", 1.624, 0.064, 8.114], ["Sc", 4.257, 9.935, 8.22], ["Al", 9.921, 3.843, 8.314], ["Al", 7.977, 14.061, 8.316], ["Al", 4.893, 3.769, 8.339], ["Al", 8.518, 7.378, 8.549], ["Al", 5.08, 17.07, 9.927], ["Al", 5.034, 14.284, 9.999], ["Sc", 12.515, 12.634, 10.025], ["Sc", 2.551, 6.957, 10.199], ["Al", 7.55, 18.51, 10.202], ["Al", 12.309, 9.788, 10.213], ["Sc", 12.534, 18.41, 10.217], ["Al", 7.621, 1.123, 10.219], ["Al", 12.416, 15.52, 10.223], ["Al", 10.006, 17.008, 10.227], ["Al", 5.059, 19.891, 10.229], ["Al", 9.985, 14.099, 10.256], ["Sc", 7.397, 9.712, 10.257], ["Al", 2.502, 4.034, 10.263], ["Al", 10.023, 19.863, 10.278], ["Sc", 7.55, 4.058, 10.309], ["Al", 5.11, 11.465, 10.327], ["Al", 9.943, 11.242, 10.344], ["Al", 5.015, 8.22, 10.353], ["Al", 10.053, 5.554, 10.386], ["Al", 7.463, 12.674, 10.411], ["Al", 10.014, 8.421, 10.447], ["Al", 10.06, 2.5, 10.453], ["Sc", 2.601, 1.178, 10.454], ["Sc", 7.519, 15.638, 10.467], ["Al", 5.18, 2.372, 10.485], ["Al", 4.972, 5.426, 10.497], ["Al", 7.317, 6.833, 10.643], ["Sc", 4.18, 15.597, 12.558], ["Al", 4.144, 12.706, 12.586], ["Al", 11.698, 14.094, 12.603], ["Al", 11.667, 11.237, 12.606], ["Al", 11.691, 17.006, 12.618], ["Al", 14.189, 18.449, 12.623], ["Sc", 4.149, 9.81, 12.625], ["Al", 11.696, 19.9, 12.626], ["Sc", 9.19, 18.448, 12.665], ["Al", 11.684, 8.35, 12.675], ["Al", 1.686, 5.477, 12.68], ["Al", 9.218, 15.579, 12.68], ["Al", 6.698, 19.893, 12.682], ["Al", 6.659, 14.138, 12.683], ["Al", 6.671, 11.224, 12.689], ["Al", 9.141, 9.795, 12.692], ["Al", 6.676, 17.039, 12.698], ["Sc", 9.215, 1.092, 12.702], ["Al", 4.155, 6.901, 12.705], ["Sc", 9.171, 12.699, 12.705], ["Al", 9.189, 3.994, 12.719], ["Al", 1.687, 2.588, 12.73], ["Al", 6.721, 2.55, 12.73], ["Al", 6.636, 8.362, 12.739], ["Al", 4.197, 1.094, 12.774], ["Sc", 4.171, 3.969, 12.775], ["Sc", 9.167, 6.893, 12.8], ["Al", 6.67, 5.389, 12.804], ["Al", 13.351, 14.13, 14.982], ["Al", 13.347, 17.018, 14.986], ["Al", 3.331, 11.249, 14.995], ["Sc", 10.857, 15.565, 15.01], ["Al", 10.862, 12.68, 15.011], ["Al", 5.831, 15.575, 15.017], ["Sc", 5.839, 18.467, 15.017], ["Sc", 5.829, 12.68, 15.026], ["Al", 10.858, 18.455, 15.028], ["Al", 8.333, 14.136, 15.039], ["Al", 8.343, 17.012, 15.039], ["Al", 13.354, 19.894, 15.042], ["Sc", 10.851, 9.794, 15.043], ["Al", 8.337, 11.238, 15.054], ["Al", 3.345, 8.355, 15.058], ["Al", 5.816, 9.796, 15.062], ["Sc", 10.859, 4.022, 15.063], ["Al", 8.363, 19.894, 15.08], ["Sc", 5.864, 1.112, 15.079], ["Al", 0.853, 1.124, 15.081], ["Al", 8.335, 8.359, 15.085], ["Al", 10.859, 6.904, 15.087], ["Al", 8.36, 2.559, 15.09], ["Al", 3.348, 5.457, 15.1], ["Sc", 5.839, 6.899, 15.107], ["Al", 3.353, 2.562, 15.116], ["Al", 5.843, 3.999, 15.122], ["Al", 8.35, 5.458, 15.123]], "upper_crystal": {"fills_the_heights_above_A": 16.24, "vectors_A": [[-5.0051, -2.8897, 0.0], [0.0, -5.7793, 0.0], [1.6684, 2.8897, 2.3594]], "atoms_A": [["Sc", 10.851, 4.012, 15.06], ["Al", 8.348, 2.567, 15.06], ["Al", 8.348, 5.457, 15.06], ["Al", 9.182, 4.012, 12.701]]}}, "run_times": ["r²SCAN relaxation of the bulk, in our DFT code (4 atoms): 6 s on 16 vCPUs (AMD EPYC).", "search for the boundary's low forms, on the learned potentials NEP89, PET-MAD-XS and PET-MAD, 5 runs: 8,721 to 8,775 s each on 32 vCPUs (AMD EPYC).", "anneals by molecular dynamics, and relaxations with a learned potential, and not DFT, 3 runs (376 to 384 atoms): 389 to 692 s each on one shared H100.", "r²SCAN relaxation of a form of the boundary, in our DFT code, 19 runs (360 to 388 atoms): 199 to 722 s each on 16 vCPUs (AMD EPYC, AMD EPYC 9755, Intel Xeon, Intel Xeon 6975P-C).", "r²SCAN single points of the grains' perfect crystals, in our DFT code, 2 runs (4 atoms): 10 to 81 s each on 16 vCPUs (AMD EPYC, AMD EPYC 9755).", "r²SCAN single point of the bicrystal, in our DFT code, 2 runs (376 to 380 atoms): 1,240 to 1,741 s each on 32 vCPUs (Intel Xeon).", "PBEsol relaxation of the bulk, in our DFT code (4 atoms): 6 s on 16 vCPUs (AMD EPYC).", "PBEsol single point of the bicrystal, in our DFT code (376 atoms): 34 s on one H100.", "PBEsol single points of the grains' perfect crystals, in our DFT code (4 atoms): 55 s on 16 vCPUs (Intel Xeon 6975P-C).", "RPBE relaxation of the bulk, in our DFT code (4 atoms): 6 s on 16 vCPUs (AMD EPYC).", "RPBE single point of the bicrystal, in our DFT code (376 atoms): 33 s on one H100.", "RPBE single points of the grains' perfect crystals, in our DFT code (4 atoms): 21 s on 16 vCPUs (AMD EPYC 9R45).", "r²SCAN transmission in our DFT code, 2 runs (532 to 536 atoms): 305 to 308 s each on one H100.", "PBEsol transmission in our DFT code (532 atoms): 289 s on one H100.", "LAK transmission in our DFT code (532 atoms): 1,126 s on one H100."]}